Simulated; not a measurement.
{"formula": "BaPtZn4", "space_group": "Pmma", "property": "relaxed structure and formation energy", "method": {"name": "r²SCAN", "program": "dft", "known_error": "On alloys and other crystals with few anions or none in our tests, it missed measured formation enthalpies by 0.05 eV per atom and volumes by 1.5% on average. Its competing phases and elements may have used any of our builds. Put on one zero, their energies agreed within 0.13 meV per atom in nine of ten, but about one magnetic run in fifty ended in another state."}, "notes": ["A learned potential took the relaxation's first steps, and DFT finished it. No distortion of lower symmetry was looked for, except any that an order of spins or orbitals brings, so the crystal may be unstable against one.", "The values with spin–orbit coupling rest on a further run, with no atom moved. All the others leave it out.", "The hull is built from a list of measured and predicted phases of these elements, in the same method. Most of those were relaxed by a learned potential and then loosely by DFT, which in a few left the potential's cell as it was.", "In our tests the cohesive energies of 22 transition metals missed by 0.4 eV per atom on average, and a compound carries its elements' errors in proportion.", "The states at the Fermi level are averaged over about 0.1 eV.", "A label such as Zn1 counts that element's sites, in the structure's order.", "The formation energy is relative to bcc Ba, fcc Pt and hcp Zn.", "Our list of phases has no other structure of this formula, so none was compared."], "values": {"formation_energy_eV_per_atom": -0.39, "energy_above_hull_meV_per_atom": 71, "cohesive_energy_eV_per_atom": 2.66, "band_gap_eV": 0.0, "states_at_fermi_level_per_eV_per_atom": 0.49, "unenhanced_sommerfeld_coefficient_mJ_per_K2_per_mol_of_atoms": 1.15, "density_g_per_cm3": 7.75, "volume_Å3_per_atom": 21.2, "magnetic_order": "none", "formation_energy_with_spin_orbit_eV_per_atom": -0.381, "band_gap_with_spin_orbit_eV": 0.0, "states_at_fermi_level_with_spin_orbit_per_eV_per_atom": 0.48, "dimensions_of_bonding": 3, "is_polar": false, "nearest_neighbours_Å": {"Pt–Zn": 2.45, "Zn–Zn": 2.72, "Ba–Pt": 3.17}, "neighbours": {"Ba": "1 Pt at 3.17 Å and 12 Zn at 3.40 to 3.83 Å", "Pt": "8 Zn (2 at 2.45, 4 at 2.60 and 2 at 2.82 Å) and 1 Ba at 3.17 Å", "Zn1": "2 Pt at 2.45 Å (180° apart) and 8 Zn (4 at 2.77 and 4 at 2.90 Å)", "Zn2": "8 Zn (2 at 2.72, 2 at 2.75 and 4 at 2.90 Å), 2 Pt at 2.82 Å and 2 Ba at 3.40 Å [distorted cuboctahedron]", "Zn3": "2 Pt at 2.60 Å, 5 Zn at 2.72 to 3.07 Å and 4 Ba (2 at 3.47 and 2 at 3.83 Å) [1 more Zn at 3.67 Å]"}, "lowest_mixture_of_other_formulas": [{"formula": "BaPt2Zn9", "space_group": "I4_1/amd", "share_of_atoms": 0.4, "formation_energy_eV_per_atom": -0.422, "structure_is_from": "Alexandria"}, {"formula": "BaPtZn2", "space_group": "Cmcm", "share_of_atoms": 0.4, "formation_energy_eV_per_atom": -0.602, "structure_is_by_analogy": true}, {"formula": "BaZn5", "space_group": "Cmcm", "share_of_atoms": 0.2, "formation_energy_eV_per_atom": -0.26, "structure_is_from": "the Materials Project"}], "energy_above_that_mixture_meV_per_atom": 71}, "structure": {"cell": {"a": 7.901, "b": 4.135, "c": 7.788}, "sites": [["Ba", "2e", 0.25, 0, 0.4068], ["Pt", "2e", 0.25, 0, 0.8132], ["Zn", "2a", 0, 0, 0], ["Zn", "2f", 0.25, 0.5, 0.0595], ["Zn", "4j", 0.0559, 0.5, 0.7712]], "relaxed_in": "r²SCAN", "before_relaxation": {"source": "a calculated one from the Alexandria database", "space_group": "Pmma", "cell": {"a": 8.178, "b": 4.116, "c": 7.782}, "sites": [["Ba", "2e", 0.25, 0, 0.4055], ["Pt", "2e", 0.25, 0, 0.8168], ["Zn", "2a", 0, 0, 0], ["Zn", "2f", 0.25, 0.5, 0.0586], ["Zn", "4j", 0.0545, 0.5, 0.7602]]}}, "notes_on_the_results": {"notes": ["No lower state came from starting with parallel spins."]}, "run_times": {"relaxation_and_ground_state": ["The learned potential PET-MAD, first guess at the structure, which DFT may not use (12 atoms): 9 s on 4 vCPUs (AMD EPYC).", "r²SCAN single point, 4 runs (12 atoms): from 8 s (144 k-points, light settings) to 31 s (54 k-points, spin-polarised) on 4 vCPUs (AMD EPYC), summing to 78 s.", "r²SCAN single point (12 atoms, 350 k-points): 9 s on 16 vCPUs (AMD EPYC).", "r²SCAN relaxation, 2 runs (12 atoms): 13 s (160 k-points, 6 steps) and 21 s (350 k-points, 5 steps) on 16 vCPUs (AMD EPYC).", "r²SCAN single point with band energies (12 atoms, 192 k-points, bands at 170 k-points): 14 s on 16 vCPUs (AMD EPYC).", "r²SCAN single point with density of states (12 atoms, 72 k-points, 576-point k-mesh for the density of states): 8 s on 16 vCPUs (AMD EPYC).", "r²SCAN+SOC single point with density of states (12 atoms, 72 k-points, 576-point k-mesh for the density of states): 43 s on 16 vCPUs (AMD EPYC).", "Together these used 35 vCPU-minutes."]}}